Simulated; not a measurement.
{"series": "XPS lines: Interstitial O, in a stack of amorphous ZrO₂ between TiN(001) electrodes with 5.2 more O per nm², by its depth", "what_changes": "its depth. The atom with the hole differs too, as each member says", "about": "These values are gathered from the members' own records, and the series may have further members that aren't given here. A pair of members is compared in the methods that have both. The methods disagree on it if two put it in opposite orders, each by more than any stated margin, and it's otherwise too close to tell if one is within that margin. Signs are counted likewise. A percentage is null where the mean size is within the margin. Agreement between methods doesn't show that they're right.", "quantities": [{"quantity": "the change that the defect makes in an atom's N 1s binding energy, in eV", "methods_and_checks": ["XPS binding energies by ΔSCF in VASP 6.6.1, with plane waves to 420 eV and PAW potentials, in the meta-GGA r²SCAN, the meta-GGA LAK and the GGA PBEsol, each self-consistent. A binding energy is the total energy with one core electron taken from one atom, less the ground state's, with the atoms held. The valence electrons relax about the hole. The hole is spherical and has no spin, and the other core electrons are frozen, so there are no multiplets, spin–orbit splittings, satellites or widths. The structures were relaxed beforehand in our DFT code's r²SCAN. The runs have the one k-point (¼, ¼, 0), 0.2 eV of Gaussian smearing and no spin. The electron goes to the Fermi level, so the cell stays neutral. The hole's periodic images are removed by this study's own model of a Gaussian charge between grounded plates, with the oxide's calculated optical permittivity. The metal's electrons screen the hole, partly on its own atom, whose gain is counted in the bands within about 1 eV of the Fermi level. Holes are made only in the metal and within about 5.5 Å of it, since in so small a cell a further one and its images can pull the oxide's conduction band down to the Fermi level. The defect has the lowest form that a search found near its site, from starts that were built by rule or proposed by learned potentials. It's named as it was built, and its bonds show what it became. Only a few of the added and near atoms have a hole. Most near ones were picked for a bond to an added atom or for the largest change of their potential in our DFT code, so they aren't typical. The Fermi level sets its charge. Its own images are removed by that model too, with the static permittivity and a charge that is fitted to the far atoms' levels. Each binding energy is calculated as a difference from the same line in a gas, and put on an absolute scale by the measured N 1s at 405.56 eV in NH₃ (as given in Huang, J. Chem. Theory Comput., 20, 7990, 2024). A shift uses no measured value. Against measurements, this study's HSE06 values (r²SCAN's at metals) were off on average by 0.32 eV (28.4%) in 55 shifts of atoms at interfaces or defects (with the right sign in 50 of the 51 of 0.3 eV or more), 0.33 eV (12.1%) in 16 shifts between layers (with the right sign in 16 of the 16 of 0.3 eV or more) and 0.42 eV (42% of a typical shift of 1 eV) in 38 lines counted from another element's or from a metal's Fermi level. Our marks are 25% with nine right signs in ten for each of the first two groups, and 0.5 eV for the third. By those, the first misses. Without GeO₂'s values, whose miss led us to change Ge's PAW file, the first group was 0.29 eV (26.6%) off, and the first misses. 49 more measured values have no calculated one. A measured peak's assignment to a bonding is itself often inferred, and some were measured on another shell, as Ga's and Ge's 3d. As a test of the frozen core, HSE06's shifts between gas molecules were set against all-electron ΔSCF in PySCF: N 1s was, on average over 5 shifts, 0.07 eV (2%) off. Each value is one atom's, in one small model, and atoms of one bonding differ by a few tenths of an eV in a glass. The core is frozen but for the hole."], "members": [{"member": "interstitial O, 2.3 Å into the electrode from the electrode's outer plane at interface 1: N79, 2.7 Å from the defect's centre, with bonds to four Ti and one N", "note": "With the defect, N79 lies 2.6 Å from its own site in the clean stack; the added O299 has taken the site of N79; 12 bonds beyond the defect's own atoms have formed or broken, so the changes include a rearrangement of the stack.", "r²SCAN": 1.14, "LAK": 1.14, "PBEsol": 1.1}, {"member": "interstitial O, 1.9 Å into the amorphous ZrO₂ from the electrode's outer plane at interface 1: N105, 2.7 Å from the defect's centre, with bonds to five Ti", "note": "With the defect, 9 bonds beyond the defect's own atoms have formed or broken, so the changes include a rearrangement of the stack.", "r²SCAN": -0.27, "LAK": -0.27, "PBEsol": -0.27}], "agreement": {"margin": 0.1, "all methods": {"on_each_member's_sign": {"agree": 2, "disagree": 0}, "on_each_pair's_order": {"agree": 1, "disagree": 0}}, "LAK against r²SCAN": {"on_each_member's_sign": {"agree": 2, "disagree": 0}, "on_each_pair's_order": {"agree": 1, "disagree": 0}, "mean_difference": 0.0, "mean_absolute_difference_as_percent_of_the_mean_size": 0.0, "mean_absolute_difference_in_changes_between_members_as_percent_of_their_mean_size": 0.0}, "PBEsol against r²SCAN": {"on_each_member's_sign": {"agree": 2, "disagree": 0}, "on_each_pair's_order": {"agree": 1, "disagree": 0}, "mean_difference": -0.02, "mean_absolute_difference_as_percent_of_the_mean_size": 2.8, "mean_absolute_difference_in_changes_between_members_as_percent_of_their_mean_size": 2.8}}}, {"quantity": "the added atom's O 1s binding energy from the Fermi level, in eV", "methods_and_checks": ["XPS binding energies by ΔSCF in VASP 6.6.1, with plane waves to 420 eV and PAW potentials, in the meta-GGA r²SCAN, the meta-GGA LAK and the GGA PBEsol, each self-consistent. A binding energy is the total energy with one core electron taken from one atom, less the ground state's, with the atoms held. The valence electrons relax about the hole. The hole is spherical and has no spin, and the other core electrons are frozen, so there are no multiplets, spin–orbit splittings, satellites or widths. The structures were relaxed beforehand in our DFT code's r²SCAN. The runs have the one k-point (¼, ¼, 0), 0.2 eV of Gaussian smearing and no spin. The electron goes to the Fermi level, so the cell stays neutral. The hole's periodic images are removed by this study's own model of a Gaussian charge between grounded plates, with the oxide's calculated optical permittivity. The metal's electrons screen the hole, partly on its own atom, whose gain is counted in the bands within about 1 eV of the Fermi level. Holes are made only in the metal and within about 5.5 Å of it, since in so small a cell a further one and its images can pull the oxide's conduction band down to the Fermi level. The defect has the lowest form that a search found near its site, from starts that were built by rule or proposed by learned potentials. It's named as it was built, and its bonds show what it became. Only a few of the added and near atoms have a hole. Most near ones were picked for a bond to an added atom or for the largest change of their potential in our DFT code, so they aren't typical. The Fermi level sets its charge. Its own images are removed by that model too, with the static permittivity and a charge that is fitted to the far atoms' levels. Each binding energy is calculated as a difference from the same line in a gas, and put on an absolute scale by the measured O 1s at 539.9 eV in H₂O (as given in Huang, J. Chem. Theory Comput., 20, 7990, 2024). A shift uses no measured value. Against measurements, this study's HSE06 values (r²SCAN's at metals) were off on average by 0.32 eV (28.4%) in 55 shifts of atoms at interfaces or defects (with the right sign in 50 of the 51 of 0.3 eV or more), 0.33 eV (12.1%) in 16 shifts between layers (with the right sign in 16 of the 16 of 0.3 eV or more) and 0.42 eV (42% of a typical shift of 1 eV) in 38 lines counted from another element's or from a metal's Fermi level. Our marks are 25% with nine right signs in ten for each of the first two groups, and 0.5 eV for the third. By those, the first misses. Without GeO₂'s values, whose miss led us to change Ge's PAW file, the first group was 0.29 eV (26.6%) off, and the first misses. 49 more measured values have no calculated one. A measured peak's assignment to a bonding is itself often inferred, and some were measured on another shell, as Ga's and Ge's 3d. Of the shifts in the first two groups, O's 12 were 0.50 eV (32.1%) off. As a test of the frozen core, HSE06's shifts between gas molecules were set against all-electron ΔSCF in PySCF: O 1s was, on average over 15 shifts, 0.02 eV (1%) off. Each value is one atom's, in one small model, and atoms of one bonding differ by a few tenths of an eV in a glass. The core is frozen but for the hole."], "members": [{"member": "interstitial O, 2.3 Å into the electrode from the electrode's outer plane at interface 1: O299, added, with bonds to five Ti", "note": "With the defect, N79 lies 2.6 Å from its own site in the clean stack; the added O299 has taken the site of N79; 12 bonds beyond the defect's own atoms have formed or broken, so the changes include a rearrangement of the stack.", "r²SCAN": 530.94, "LAK": 530.95, "PBEsol": 531.0}, {"member": "interstitial O, 1.9 Å into the amorphous ZrO₂ from the electrode's outer plane at interface 1: O299, added, with bonds to two Ti and two Zr", "note": "With the defect, 9 bonds beyond the defect's own atoms have formed or broken, so the changes include a rearrangement of the stack.", "r²SCAN": 529.64, "LAK": 529.59, "PBEsol": 529.8}, {"member": "interstitial O, 1.7 Å into the amorphous ZrO₂ from the electrode's outer plane at interface 2: O299, added, with bonds to two Ti and one Zr", "note": "With the defect, O230 lies 1.4 Å from its own site in the clean stack; 14 bonds beyond the defect's own atoms have formed or broken, so the changes include a rearrangement of the stack.", "r²SCAN": 529.6, "LAK": 529.57, "PBEsol": 529.75}], "agreement": {"margin": 0.1, "all methods": {"on_each_member's_sign": {"agree": 3, "disagree": 0}, "on_each_pair's_order": {"agree": 2, "disagree": 0, "too_close_to_tell": 1}}, "LAK against r²SCAN": {"on_each_member's_sign": {"agree": 3, "disagree": 0}, "on_each_pair's_order": {"agree": 2, "disagree": 0, "too_close_to_tell": 1}, "mean_difference": -0.0233, "mean_absolute_difference_as_percent_of_the_mean_size": 0.0, "mean_absolute_difference_in_changes_between_members_as_percent_of_their_mean_size": 4.5}, "PBEsol against r²SCAN": {"on_each_member's_sign": {"agree": 3, "disagree": 0}, "on_each_pair's_order": {"agree": 2, "disagree": 0, "too_close_to_tell": 1}, "mean_difference": 0.123, "mean_absolute_difference_as_percent_of_the_mean_size": 0.0, "mean_absolute_difference_in_changes_between_members_as_percent_of_their_mean_size": 7.5}}}, {"quantity": "the change that the defect makes in an atom's Ti 2p binding energy, in eV", "methods_and_checks": ["XPS binding energies by ΔSCF in VASP 6.6.1, with plane waves to 420 eV and PAW potentials, in the meta-GGA r²SCAN, the meta-GGA LAK and the GGA PBEsol, each self-consistent. A binding energy is the total energy with one core electron taken from one atom, less the ground state's, with the atoms held. The valence electrons relax about the hole. The hole is spherical and has no spin, and the other core electrons are frozen, so there are no multiplets, spin–orbit splittings, satellites or widths. The structures were relaxed beforehand in our DFT code's r²SCAN. The runs have the one k-point (¼, ¼, 0), 0.2 eV of Gaussian smearing and no spin. The electron goes to the Fermi level, so the cell stays neutral. The hole's periodic images are removed by this study's own model of a Gaussian charge between grounded plates, with the oxide's calculated optical permittivity. The metal's electrons screen the hole, partly on its own atom, whose gain is counted in the bands within about 1 eV of the Fermi level. Holes are made only in the metal and within about 5.5 Å of it, since in so small a cell a further one and its images can pull the oxide's conduction band down to the Fermi level. The defect has the lowest form that a search found near its site, from starts that were built by rule or proposed by learned potentials. It's named as it was built, and its bonds show what it became. Only a few of the added and near atoms have a hole. Most near ones were picked for a bond to an added atom or for the largest change of their potential in our DFT code, so they aren't typical. The Fermi level sets its charge. Its own images are removed by that model too, with the static permittivity and a charge that is fitted to the far atoms' levels. Each binding energy is calculated as a difference from the same line in a gas, and put on an absolute scale by the measured Ti 2p₃/₂ at 465.4 eV in TiCl₄ (as given in Kahk, Faraday Discuss., 236, 364, 2022). A shift uses no measured value. Against measurements, this study's HSE06 values (r²SCAN's at metals) were off on average by 0.32 eV (28.4%) in 55 shifts of atoms at interfaces or defects (with the right sign in 50 of the 51 of 0.3 eV or more), 0.33 eV (12.1%) in 16 shifts between layers (with the right sign in 16 of the 16 of 0.3 eV or more) and 0.42 eV (42% of a typical shift of 1 eV) in 38 lines counted from another element's or from a metal's Fermi level. Our marks are 25% with nine right signs in ten for each of the first two groups, and 0.5 eV for the third. By those, the first misses. Without GeO₂'s values, whose miss led us to change Ge's PAW file, the first group was 0.29 eV (26.6%) off, and the first misses. 49 more measured values have no calculated one. A measured peak's assignment to a bonding is itself often inferred, and some were measured on another shell, as Ga's and Ge's 3d. As a test of the frozen core, HSE06's shifts between gas molecules were set against all-electron ΔSCF in PySCF: Ti 2p was, in one shift, 0.29 eV (7%) too large. Each value is one atom's, in one small model, and atoms of one bonding differ by a few tenths of an eV in a glass. The core is frozen but for the hole."], "members": [{"member": "interstitial O, 2.3 Å into the electrode from the electrode's outer plane at interface 1: Ti97, bonded to the added O, with bonds to five N and one O", "note": "With the defect, N79 lies 2.6 Å from its own site in the clean stack; the added O299 has taken the site of N79; 12 bonds beyond the defect's own atoms have formed or broken, so the changes include a rearrangement of the stack.", "r²SCAN": 0.06, "LAK": 0.05, "PBEsol": 0.07}, {"member": "interstitial O, 1.9 Å into the amorphous ZrO₂ from the electrode's outer plane at interface 1: Ti123, bonded to the added O, with bonds to five N and two O", "note": "With the defect, 9 bonds beyond the defect's own atoms have formed or broken, so the changes include a rearrangement of the stack.", "r²SCAN": 0.29, "LAK": 0.3, "PBEsol": 0.25}, {"member": "interstitial O, 1.7 Å into the amorphous ZrO₂ from the electrode's outer plane at interface 2: Ti25, bonded to the added O, with bonds to four N and three O", "note": "With the defect, O230 lies 1.4 Å from its own site in the clean stack; 14 bonds beyond the defect's own atoms have formed or broken, so the changes include a rearrangement of the stack.", "r²SCAN": 0.28, "LAK": 0.29, "PBEsol": 0.25}], "agreement": {"margin": 0.1, "all methods": {"on_each_member's_sign": {"agree": 2, "disagree": 0, "too_close_to_tell": 1}, "on_each_pair's_order": {"agree": 2, "disagree": 0, "too_close_to_tell": 1}}, "LAK against r²SCAN": {"on_each_member's_sign": {"agree": 2, "disagree": 0, "too_close_to_tell": 1}, "on_each_pair's_order": {"agree": 2, "disagree": 0, "too_close_to_tell": 1}, "mean_difference": 0.00333, "mean_absolute_difference_as_percent_of_the_mean_size": 4.8, "mean_absolute_difference_in_changes_between_members_as_percent_of_their_mean_size": 8.7}, "PBEsol against r²SCAN": {"on_each_member's_sign": {"agree": 2, "disagree": 0, "too_close_to_tell": 1}, "on_each_pair's_order": {"agree": 2, "disagree": 0, "too_close_to_tell": 1}, "mean_difference": -0.02, "mean_absolute_difference_as_percent_of_the_mean_size": 12.7, "mean_absolute_difference_in_changes_between_members_as_percent_of_their_mean_size": 21.7}}}, {"quantity": "the change that the defect makes in an atom's Zr 3d binding energy, in eV", "methods_and_checks": ["XPS binding energies by ΔSCF in VASP 6.6.1, with plane waves to 420 eV and PAW potentials, in the meta-GGA r²SCAN, the meta-GGA LAK and the GGA PBEsol, each self-consistent. A binding energy is the total energy with one core electron taken from one atom, less the ground state's, with the atoms held. The valence electrons relax about the hole. The hole is spherical and has no spin, and the other core electrons are frozen, so there are no multiplets, spin–orbit splittings, satellites or widths. The structures were relaxed beforehand in our DFT code's r²SCAN. The runs have the one k-point (¼, ¼, 0), 0.2 eV of Gaussian smearing and no spin. The electron goes to the Fermi level, so the cell stays neutral. The hole's periodic images are removed by this study's own model of a Gaussian charge between grounded plates, with the oxide's calculated optical permittivity. The metal's electrons screen the hole, partly on its own atom, whose gain is counted in the bands within about 1 eV of the Fermi level. Holes are made only in the metal and within about 5.5 Å of it, since in so small a cell a further one and its images can pull the oxide's conduction band down to the Fermi level. The defect has the lowest form that a search found near its site, from starts that were built by rule or proposed by learned potentials. It's named as it was built, and its bonds show what it became. Only a few of the added and near atoms have a hole. Most near ones were picked for a bond to an added atom or for the largest change of their potential in our DFT code, so they aren't typical. The Fermi level sets its charge. Its own images are removed by that model too, with the static permittivity and a charge that is fitted to the far atoms' levels. Each binding energy is calculated as a difference from the same line in a gas. A shift uses no measured value. Against measurements, this study's HSE06 values (r²SCAN's at metals) were off on average by 0.32 eV (28.4%) in 55 shifts of atoms at interfaces or defects (with the right sign in 50 of the 51 of 0.3 eV or more), 0.33 eV (12.1%) in 16 shifts between layers (with the right sign in 16 of the 16 of 0.3 eV or more) and 0.42 eV (42% of a typical shift of 1 eV) in 38 lines counted from another element's or from a metal's Fermi level. Our marks are 25% with nine right signs in ten for each of the first two groups, and 0.5 eV for the third. By those, the first misses. Without GeO₂'s values, whose miss led us to change Ge's PAW file, the first group was 0.29 eV (26.6%) off, and the first misses. 49 more measured values have no calculated one. A measured peak's assignment to a bonding is itself often inferred, and some were measured on another shell, as Ga's and Ge's 3d. As a test of the frozen core, HSE06's shifts between gas molecules were set against all-electron ΔSCF in PySCF: Zr 3d was, in one shift, 0.09 eV (4%) too large. Each value is one atom's, in one small model, and atoms of one bonding differ by a few tenths of an eV in a glass. The core is frozen but for the hole."], "members": [{"member": "interstitial O, 1.9 Å into the amorphous ZrO₂ from the electrode's outer plane at interface 1: Zr266, bonded to the added O, with bonds to eight O", "note": "With the defect, 9 bonds beyond the defect's own atoms have formed or broken, so the changes include a rearrangement of the stack.", "PBEsol": 0.23}, {"member": "interstitial O, 1.7 Å into the amorphous ZrO₂ from the electrode's outer plane at interface 2: Zr226, bonded to the added O, with bonds to seven O", "note": "With the defect, O230 lies 1.4 Å from its own site in the clean stack; 14 bonds beyond the defect's own atoms have formed or broken, so the changes include a rearrangement of the stack. In r²SCAN and LAK the hole on Zr226 in the clean stack takes much of an electron from the metal, so its line is a well-screened state's, up to about 1 eV under the poorly screened one.", "r²SCAN": -0.26, "LAK": -0.25, "PBEsol": -0.26}]}]}